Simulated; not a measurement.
{"formula": "Na2Hg(SO4)2", "space_group": "C2/c", "property": "spin–orbit splittings at the band edges", "method": {"name": "r²SCAN with spin–orbit coupling", "program": "dft", "known_error": "In our tests on 11 semiconductors with no atom heavier than tellurium, r²SCAN's split-off energies were typically 5% under the measured ones (in Carrier and Wei, arXiv:cond-mat/0403409), while its gaps are usually too narrow, and its spin splittings have had only one test against measurement (Sakano et al., arXiv:1205.3005)."}, "notes": ["The bands, and so the gap, were made self-consistent with spin–orbit coupling, with no atom moved.", "The crystal has an inversion, which with time reversal keeps every level twofold, so no band's spins are split.", "Coordinates of k are in the reciprocal axes of the conventional cell.", "The remaining notes are on the crystal's structure and ground state.", "The gap in r²SCAN is typically 20 to 30% too narrow, by our tests."], "values": {"r²SCAN_gap_without_the_coupling_eV": 3.03, "r²SCAN_gap_with_the_coupling_eV": 2.99, "valence_top_at": "near k = (1.06, 0, −0.24)", "conduction_bottom_at": "Γ", "valence_spin_splitting_meV": 0, "valence_spin_splitting_coefficient_α_eV_Å": 0, "conduction_spin_splitting_meV": 0, "conduction_spin_splitting_coefficient_α_eV_Å": 0}, "structure": {"cell": {"a": 10.006, "b": 8.318, "c": 8.688, "beta": 112.84}, "sites": [["Na", "8f", 0.1368, 0.0607, 0.4422], ["Hg", "4e", 0, 0.5613, 0.25], ["S", "8f", 0.1957, 0.2834, 0.1956], ["O", "8f", 0.123, 0.1276, 0.139], ["O", "8f", 0.1522, 0.4053, 0.0622], ["O", "8f", 0.1433, 0.2321, 0.7333], ["O", "8f", 0.1567, 0.3417, 0.3368]], "relaxed_in": "r²SCAN", "starting_structure": "a guess, made by putting other elements into another crystal's structure, and relaxing or resizing it with learned potentials"}, "ground_state": {"method": "r²SCAN", "program": "dft", "energy_above_hull_meV_per_atom": 0, "magnetic_order": "none"}, "notes_on_the_results": {"notes": ["Without the coupling, neither edge is a threefold level that lies clear of the other bands, so no split-off energy is given."]}, "run_times": {"this_property": ["r²SCAN+SOC single point with band energies (26 atoms, 32 k-points, with a search for the band edges over many further k-points): 41 s on 16 vCPUs (AMD EPYC)."]}}